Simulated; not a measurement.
{"formula": "Cu8Fe2O5(PO4)4", "space_group": "C2", "property": "dielectric response", "method": {"name": "r²SCAN+U (U = 2.5 eV on Fe) finite displacements for the vibrations and the Born charges, by forces and Berry phases, and HSE06 perturbation theory for the electronic permittivity, at 0 K, in its magnetic order", "program": "dft", "known_error": "In our tests of this method on magnetic insulators in which HSE06 gave a value, most of them with a U, the electronic permittivity was typically 5% from the measured one (12 crystals, whose mean errors reached 10%), and the static one typically 7% (15, many measured at room temperature, whose mean errors reached 21%)."}, "notes": ["Perturbation theory here doesn't take r²SCAN with spin, so the electronic permittivity is HSE06's, on the same structure.", "The indices and the reflectance, at normal incidence, hold well below the gap and above the vibrations, and the polarisability is by Clausius and Mossotti's relation. A single permittivity is a mean over directions, and the single index and the reflectance follow from the mean electronic permittivity. The principal indices are listed lowest first, and the birefringence is their spread.", "Tensors have x along a and y in the plane of a and b, and a Born tensor is that of the atom at its site's listed position, with a row for each direction of the field. An element's sites are numbered in the structure's order.", "The listed frequencies are harmonic, at Γ and transverse, with each degenerate set given once. Stability away from Γ wasn't calculated.", "The static permittivity is for a cell that keeps its shape, so it leaves out any part from a piezoelectric strain.", "The remaining notes are on the crystal's structure and ground state.", "r²SCAN binds monovalent Cu in oxides too weakly against divalent Cu and the metal, by about 0.1 eV for each Cu atom in our test against measurement. So it makes Cu₂O unstable against CuO and Cu, though the real one is stable.", "r²SCAN+U can choose the wrong magnetic order, or give one to a crystal that really has none."], "caution": "Some of these results are doubtful; see the notes after them.", "structure": {"cell": {"a": 15.93, "b": 5.977, "c": 9.55, "beta": 114.24}, "sites": [["Cu", "4c", 0.0309, 0, 0.8191], ["Cu", "4c", 0.1104, 0.2522, 0.4439], ["Cu", "4c", 0.1202, 0.7626, 0.4492], ["Cu", "4c", 0.127, 0.9886, 0.1303], ["Fe", "4c", 0.2466, 0.2615, 0.0002], ["P", "4c", 0.0832, 0.5185, 0.7083], ["P", "4c", 0.2287, 0.5168, 0.2775], ["O", "2a", 0, 0.0693, 0], ["O", "4c", 0.025, 0.3094, 0.6883], ["O", "4c", 0.0299, 0.7372, 0.684], ["O", "4c", 0.0996, 0.0052, 0.3056], ["O", "4c", 0.1262, 0.51, 0.5873], ["O", "4c", 0.1566, 0.5164, 0.3438], ["O", "4c", 0.1595, 0.0069, 0.9494], ["O", "4c", 0.1604, 0.5159, 0.8758], ["O", "4c", 0.1715, 0.0154, 0.5977], ["O", "4c", 0.2155, 0.309, 0.177], ["O", "4c", 0.2176, 0.7302, 0.18]], "relaxed_in": "r²SCAN+U (U = 2.5 eV on Fe)", "starting_structure": "a calculated one from the Materials Project"}, "values": {"static_permittivity": 11.6, "electronic_permittivity": 3.59, "ionic_permittivity": 8.04, "refractive_index": 1.89, "principal_refractive_indices": [1.88, 1.89, 1.915], "birefringence": 0.035, "reflectance_below_the_gap": 0.096, "electronic_polarisability_Å3_per_formula_unit": 45.9, "static_permittivity_tensor": [[14.0, 0, 0.59], [0, 12.0, 0], [0.59, 0, 8.89]], "electronic_permittivity_tensor": [[3.58, 0, -0.03], [0, 3.53, 0], [-0.03, 0, 3.65]], "born_charges_e": [{"site": "Cu1", "mean": 1.97, "tensor": [[1.98, -0.14, -0.32], [-0.08, 1.78, 0.13], [-0.01, 0.2, 2.16]]}, {"site": "Cu2", "mean": 2.17, "tensor": [[1.8, -0.11, 0.08], [-0.23, 2.57, 0.21], [0.04, 0.36, 2.14]]}, {"site": "Cu3", "mean": 2.14, "tensor": [[1.76, 0.1, 0.03], [0.17, 2.5, -0.19], [-0.05, -0.34, 2.18]]}, {"site": "Cu4", "mean": 1.88, "tensor": [[2.44, -0.21, -0.22], [-0.1, 1.57, -0.03], [0.02, 0, 1.63]]}, {"site": "Fe", "mean": 3.94, "tensor": [[4.05, 1.18, -0.25], [0.49, 4.36, 0.24], [-0.51, -0.6, 3.42]]}, {"site": "P1", "mean": 4.14, "tensor": [[4.05, 0.03, 0.63], [-0.1, 3.64, -0.05], [-1.28, 0.21, 4.74]]}, {"site": "P2", "mean": 4.17, "tensor": [[3.95, -0.24, -0.15], [-0.17, 3.59, -0.11], [0.96, -0.04, 4.96]]}, {"site": "O1", "mean": -1.5, "tensor": [[-1.91, 0, 0.38], [0, -0.89, 0], [0.01, 0, -1.7]]}, {"site": "O2", "mean": -1.92, "tensor": [[-2.05, -0.98, -0.31], [-0.82, -2.28, 0.04], [0.25, 0.25, -1.44]]}, {"site": "O3", "mean": -1.95, "tensor": [[-1.89, 0.88, -0.19], [0.86, -2.42, -0.14], [0.36, -0.52, -1.54]]}, {"site": "O4", "mean": -1.18, "tensor": [[-0.82, -0.1, -0.06], [-0.06, -1.06, 0.03], [-0.03, -0.08, -1.65]]}, {"site": "O5", "mean": -2.12, "tensor": [[-1.63, 0.02, 0.82], [-0.01, -1.9, -0.07], [1.4, -0.16, -2.82]]}, {"site": "O6", "mean": -1.84, "tensor": [[-2.62, 0.05, 0.8], [0.12, -1.59, -0.04], [0.34, -0.03, -1.31]]}, {"site": "O7", "mean": -2.26, "tensor": [[-3.25, -0.17, 0.01], [-0.05, -2.3, -0.05], [-0.01, -0.07, -1.24]]}, {"site": "O8", "mean": -2.15, "tensor": [[-1.7, -0.01, -1.24], [-0.01, -1.89, 0.01], [-0.76, 0.04, -2.86]]}, {"site": "O9", "mean": -2.01, "tensor": [[-1.69, -0.09, -0.83], [-0.04, -1.44, -0.09], [-1.38, 0.02, -2.89]]}, {"site": "O10", "mean": -2.11, "tensor": [[-1.65, 0, 0.58], [0.18, -2.25, -0.98], [0.37, -0.96, -2.42]]}, {"site": "O11", "mean": -2.13, "tensor": [[-1.77, 0.38, 0.43], [0.08, -2.43, 0.99], [0.28, 0.91, -2.21]]}], "infrared_active_frequencies_cm-1": [64, 68, 79, 79, 92, 96, 106, 108, 113, 116, 121, 124, 135, 135, 143, 145, 147, 153, 161, 167, 173, 175, 177, 179, 183, 197, 202, 205, 207, 219, 222, 228, 232, 242, 252, 259, 267, 269, 280, 287, 290, 292, 295, 304, 306, 307, 313, 316, 319, 343, 355, 360, 364, 375, 388, 399, 399, 417, 432, 442, 444, 455, 476, 483, 487, 498, 502, 506, 515, 516, 522, 523, 531, 537, 565, 574, 577, 586, 589, 602, 605, 609, 612, 613, 628, 636, 915, 923, 930, 940, 972, 979, 994, 1002, 1018, 1022, 1038, 1047, 1077, 1083, 1097, 1103], "permittivity_that_each_adds": [0.26, 0.03, 1.88, 0.02, 0.58, 0.1, 0.02, 0.06, 0.04, 0.02, 0.03, 0.04, 0.05, 0.01, 0.19, 0.05, 0.0, 0.04, 0.42, 0.04, 0.04, 0.21, 0.04, 0.05, 0.0, 0.02, 0.3, 0.0, 0.0, 0.0, 0.02, 0.05, 0.03, 0.02, 0.02, 0.04, 0.0, 0.11, 0.02, 0.16, 0.07, 0.23, 0.06, 0.03, 0.06, 0.05, 0.08, 0.13, 0.09, 0.09, 0.27, 0.13, 0.16, 0.05, 0.04, 0.02, 0.0, 0.11, 0.01, 0.0, 0.05, 0.02, 0.01, 0.0, 0.0, 0.05, 0.07, 0.0, 0.01, 0.0, 0.01, 0.04, 0.07, 0.0, 0.0, 0.06, 0.06, 0.0, 0.06, 0.0, 0.02, 0.04, 0.0, 0.06, 0.0, 0.01, 0.09, 0.0, 0.1, 0.0, 0.0, 0.02, 0.13, 0.05, 0.1, 0.01, 0.01, 0.03, 0.01, 0.08, 0.0, 0.02], "other_optical_frequencies_cm-1": [], "highest_polar_longitudinal_frequency_cm-1": 1139}, "ground_state": {"method": "r²SCAN+U", "program": "dft", "energy_above_hull_meV_per_atom": 24, "magnetic_order": "antiferromagnetic"}, "notes_on_the_results": {"notes": ["Of the 8.04 that the ions add to the mean permittivity, 1.88 comes from the vibration at 79 cm⁻¹ (kinetic energy 51% O, 37% Cu and 11% P). The lowest vibration that adds 0.1 or more is at 64 cm⁻¹ (86% Cu), and adds 0.26. The polar vibrations' mean frequency, weighted by what each adds and taken over inverse squares, is 121 cm⁻¹.", "The lowest optical vibration's kinetic energy is 86% Cu, and the highest one's 61% O and 39% P.", "Where the gap without exact exchange is narrow or closed, as it is here, HSE06's electronic permittivity can be far off.", "Whether it has a gap depends on its magnetic state, since it is a metal in at least one other that was tried.", "For comparison, the crystal was relaxed again and calculated wholly in PBEsol, with a U of 7 eV on Cu and 3.5 eV on Fe. Its volume there is 0.4% larger. Its gap on the k-mesh is then 1.16 eV. That gives a mean electronic permittivity of 4.67 and a static one of 12.7, with the lowest vibration at 73 cm⁻¹. That relaxation, and any run in PBEsol with phonons or Berry phases, count in this record's times, but not in its values.", "The remaining notes are on the crystal's structure and ground state.", "The crystal's relaxation began in space group C2/m with 35 atoms in the primitive cell, and didn't keep that symmetry.", "The crystal has moments on Cu, which has no U, and in our tests on such compounds the gap in r²SCAN+U was typically a third of HSE06's."]}, "run_times": {"this_property": ["r²SCAN+U finite-difference Γ-point phonons with their ground state (70 atoms, 36 k-points, spin-polarised): 3.1 h on 16 vCPUs (Intel Xeon).", "r²SCAN+U single point with Berry-phase polarisation, 106 runs (70 atoms, 84 k-points, spin-polarised): 72 s to 12 min each on 16 vCPUs, summing to 8.8 h.", "HSE06 single point (70 atoms, 12 k-points, spin-polarised): 7.0 min on 16 vCPUs (Intel Xeon).", "HSE06 DFPT permittivity and Born charges with their ground state (70 atoms, 12 k-points, further k-points of its own for the field's response, spin-polarised): 31 min on 32 vCPUs (AMD EPYC).", "PBEsol+U single point, 3 runs (70 atoms, spin-polarised): from 17 s to 1.7 min (both of those: 12 k-points) on 16 vCPUs, summing to 2.7 min.", "PBEsol+U search for the lowest filling of the orbitals (70 atoms, 4 k-points, spin-polarised, light settings): 3.8 min on 4 vCPUs (Intel Xeon).", "PBEsol+U relaxation (70 atoms, 12 k-points, spin-polarised, 7 steps): 47 s on 16 vCPUs (AMD EPYC).", "PBEsol+U single point with band energies, 2 runs (70 atoms, 48 k-points, spin-polarised): 1.9 min (bands at 47 k-points) and 3.0 min (bands at 17 k-points) on 16 vCPUs.", "PBEsol+U DFPT Γ-point phonons, permittivity and Born charges with their ground state (70 atoms, 36 k-points, further k-points of its own for the field's response, spin-polarised): 71 min on 16 vCPUs (AMD EPYC).", "Together these used 232 vCPU-hours."]}}